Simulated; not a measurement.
{"formula": "K2EuGeSe5", "space_group": "P2_1/c", "property": "relaxed structure and ground state", "method": {"name": "LDA", "program": "dft", "in_general": "The crystal is relaxed with density functional theory in a plane-wave PAW code, using LDA, the local density approximation, with spin. DFT starts from a learned potential's guess (PET-MAD or PET-OMat) where that lies near the starting structure, and from the starting structure too where the guess goes far. A few collinear magnetic orders are tried wherever a moment survives, and the relaxation keeps the starting symmetry unless such an order lowers it. All this is at 0 K, for perfectly ordered crystals, without zero-point energy, spin–orbit coupling, a Hubbard U or long-range dispersion forces.", "caveats": ["Its PAW files were made for PBE, and in tests two programs' LDA formation energies typically differed by 0.01 eV per atom, and by 0.02 in oxides."]}, "caution": "Some of these results are doubtful; see the notes after them.", "values": {"volume_Å3_per_atom": 26.57, "density_g_per_cm3": 4.84, "formation_energy_eV_per_atom": -1.059, "band_gap_eV": 0.14, "least_direct_gap_eV": 0.15, "magnetic_order": "antiferromagnetic", "net_spin_moment_μB_per_formula_unit": 0.0, "largest_atomic_spin_moment_μB": 6.68}, "structure": {"cell": {"a": 11.559, "b": 9.681, "c": 8.549, "beta": 89.45}, "sites": [["K", "4e", 0.0321, 0.2088, 0.0099], ["K", "4e", 0.1985, 0.5434, 0.8677], ["Eu", "4e", 0.4852, 0.2276, 0.101], ["Ge", "4e", 0.2518, 0.0129, 0.8039], ["Se", "4e", 0.0658, 0.5107, 0.1999], ["Se", "4e", 0.2593, 0.6561, 0.5065], ["Se", "4e", 0.2926, 0.2414, 0.8743], ["Se", "4e", 0.4115, 0.5381, 0.1318], ["Se", "4e", 0.4248, 0.5632, 0.6783]], "relaxed_in": "LDA", "starting_structure": "a measured one from the Crystallography Open Database", "before_relaxation": {"space_group": "P2_1/c", "cell": {"a": 11.806, "b": 9.963, "c": 8.946, "beta": 91.19}, "sites": [["K", "4e", 0.0559, 0.1995, 0.0395], ["K", "4e", 0.1978, 0.5559, 0.8743], ["Eu", "4e", 0.4837, 0.2306, 0.1053], ["Ge", "4e", 0.253, 0.0207, 0.7908], ["Se", "4e", 0.0697, 0.5143, 0.1945], ["Se", "4e", 0.2468, 0.6306, 0.5004], ["Se", "4e", 0.2878, 0.2446, 0.8572], ["Se", "4e", 0.4037, 0.5381, 0.1352], ["Se", "4e", 0.4079, 0.566, 0.6589]]}}, "measured": ["Measured at 167 K: a = 11.806 Å, b = 9.963 Å, c = 8.946 Å and β = 91.19° (Evenson and Dorhout, Inorganic Chemistry, 2001; COD 4319633). The relaxed volume is 9.1% smaller. In the measured cell, the relaxed fractional coordinates put the farthest atom 0.39 Å from its measured place. One Se atom's nearest Se in the measured crystal lies at 2.44 Å, and in the relaxed one those two lie 2.58 Å apart. Either the calculation or the measurement may be at fault, since published coordinates are often much less sure than the cell."], "notes_on_the_results": {"notes": ["Relaxed K₂EuGeSe₅: space group P2_1/c, 36 atoms in the primitive cell, 26.57 Å³ per atom, 4.84 g/cm³", "Neighbours: K1 has 6 Se at 3.23 to 3.45 Å. K2 has 7 Se at 3.07 to 3.36 Å. Eu has 9 Se at 2.96 to 3.24 Å. Ge has 4 Se at 2.34 to 2.40 Å [GeSe₄ tetrahedron, angles 101 to 117°]. Se1 has 1 Ge at 2.35 Å and 6 K at 3.16 to 3.45 Å. Se2 has 1 Ge at 2.38 Å, 1 Se at 2.58 Å (Ge–Se–Se 102°), 1 Eu at 3.16 Å and 3 K (1 at 3.22, 1 at 3.34 and 1 at 3.41 Å). Se3 has 1 Ge at 2.34 Å, 2 Eu at 2.97 and 3.23 Å and 2 K at 3.12 and 3.23 Å. Se4 has 1 Ge at 2.40 Å, 1 Se at 2.69 Å (Ge–Se–Se 96°), 3 Eu (1 at 3.14, 1 at 3.17 and 1 at 3.24 Å) and 1 K at 3.36 Å. Se5 has 2 Se at 2.58 and 2.69 Å (177° apart), 3 Eu (1 at 2.96, 1 at 2.97 and 1 at 3.04 Å) and 1 K at 3.07 Å. The shortest K–Ge distance is 3.61 Å, K–K 3.73 Å and Eu–Ge 3.92 Å.", "DFT ends in this structure both from the starting structure and from a learned potential's guess.", "Formation energy: −1.059 eV per atom, from bcc K (space group Im-3m), bcc Eu (space group Im-3m, antiferromagnetic in LDA), Ge (space group Fd-3m) and trigonal Se (space group P3_121).", "Magnetism: antiferromagnetic, with no net moment. Spins are opposed in all of the Eu–Eu pairs at 4.30 Å and in all at 4.74 Å. The spins form (001) layers 1.7 to 2.5 Å apart, two up and two down. The moments within atomic spheres, whose radii are about 0.4 of each atom's shortest bond and so grow with it, are Eu ±6.68 μB.", "This is the lowest state found from 13 collinear starts. On the structure relaxed from parallel spins, rougher runs with fewer k-points give the states these energies in meV per Eu, by the share of Eu–Eu pairs that are opposed: this order (all at 4.30 Å, all at 4.74 Å, none at 5.48 Å and none at 11.56 Å), −3.3; all at 4.30 Å, all at 4.74 Å, none at 5.48 Å and all at 11.56 Å, −3.3; none at 4.30 Å, all at 4.74 Å, all at 5.48 Å and all at 11.56 Å, −3.2; none at 4.30 Å, all at 4.74 Å, all at 5.48 Å and none at 11.56 Å, −3.2; parallel, 0. With the full k-points, and relaxed only where that promised a gain, this state lies 3.4 meV per Eu below parallel spins. Relaxing this order promised next to no gain, so its structure is the one to which the parallel start relaxed. The list leaves out further states, from −2.5 up.", "Band gap (LDA): 0.14 eV, indirect, from the zone-boundary point k = (0, 0, 0.5) to a point near k = (0.19, 0, 0.27). At their nearest, the two edges' k-points lie 0.20 Å⁻¹ apart. The least direct gap is 0.15 eV, at a point near k = (0.17, 0, 0.3). But LDA puts europium's filled 4f states too high, so the real gap may be much wider. Here k is in the reciprocal axes of the conventional cell."], "on_the_method": {"caveats": ["The least direct gap is 0.15 eV, at a point near k = (0.17, 0, 0.3). But LDA puts europium's filled 4f states too high, so the real gap may be much wider."]}}, "run_times": {"this_calculation": ["The learned potential PET-OMat, first guess at the structure, which DFT may not use (36 atoms): 11 s on 4 vCPUs (Intel Xeon).", "LDA single point, 23 runs (spin-polarised): from 11 s (36 atoms, 12 k-points, light settings) to 3.3 min (36 atoms, 54 k-points) on 16 vCPUs, summing to 19 min.", "LDA relaxation, 3 runs (36 atoms, spin-polarised): from 50 s (12 k-points, 9 steps) to 2.8 min (54 k-points, 2 steps) on 16 vCPUs, summing to 4.5 min.", "LDA single point with band energies, 2 runs (36 atoms, 54 k-points, spin-polarised): 2.4 min (bands at 23 k-points) and 3.8 min (bands at 80 k-points) on 16 vCPUs (AMD EPYC).", "Together these used 7.8 vCPU-hours."]}}